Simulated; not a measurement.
{"formula": "Ba2Sr2Bi2Se", "space_group": "I4/mmm", "property": "infrared spectrum", "method": {"name": "r²SCAN+rVV10, from the harmonic vibrations at Γ and the Born charges, with the response to a field in r²SCAN", "program": "dft", "known_error": "In our tests of r²SCAN on 200 measured infrared and Raman lines of 41 crystals, half of the frequencies were within 1.6% and nine in ten within 7%, soft ones worst, but no intensity was compared with a measurement."}, "notes": ["By symmetry, the optical modes are 2A1g + 2Eg, seen in Raman spectra alone; 3A2u + 4Eu, seen in infrared spectra alone; and B2u, seen in neither.", "Only a few kinds of bond are examined in naming a mode's motion, so it may also stretch others.", "The lines are at their harmonic, transverse frequencies. Stability away from Γ wasn't calculated. Intensities are areas, averaged over directions and for a mole of the formula as it's written. A relative one has the largest as 100, and is null where symmetry forbids the line. Brackets give the direction of the field that is absorbed. Only the main shares of the kinetic energy are given.", "The remaining notes are on the crystal's structure and ground state.", "The ground state's two gaps alone don't show whether spin–orbit coupling has inverted the bands.", "Without spin–orbit coupling, the gap in r²SCAN+rVV10 of a compound of Pb, Bi or Po can be far wider than the real one, as it is in PbTe and Bi₂Te₃.", "With spin–orbit coupling a gap in r²SCAN+rVV10 is usually too narrow, unless the bands are inverted, so it needn't be nearer the real one than the gap without."], "caution": "Some of these results are doubtful; see the notes after them.", "values": {"infrared_active_lines": 7, "strongest_line_cm-1": 54, "its_intensity_km_per_mol": 332, "total_intensity_km_per_mol": 1368, "highest_polar_longitudinal_frequency_cm-1": 266, "lines": [{"frequency_cm-1": 10, "symmetry": "Eu (⊥ c)", "relative_intensity": 91, "raman_active": false, "kinetic_energy": "Ba 68%, Bi 27%"}, {"frequency_cm-1": 36, "symmetry": "Eg", "relative_intensity": null, "raman_active": true, "kinetic_energy": "Bi 85%, Ba 15%"}, {"frequency_cm-1": 46, "symmetry": "B2u", "relative_intensity": null, "raman_active": false, "kinetic_energy": "Sr 100%"}, {"frequency_cm-1": 47, "symmetry": "Eg", "relative_intensity": null, "raman_active": true, "kinetic_energy": "Ba 85%, Bi 15%"}, {"frequency_cm-1": 54, "symmetry": "Eu (⊥ c)", "relative_intensity": 100, "raman_active": false, "kinetic_energy": "Sr 76%, Bi 22%"}, {"frequency_cm-1": 73, "symmetry": "A1g", "relative_intensity": null, "raman_active": true, "kinetic_energy": "Bi 96%"}, {"frequency_cm-1": 77, "symmetry": "A2u (∥ c)", "relative_intensity": 80, "raman_active": false, "kinetic_energy": "Sr 49%, Bi 43%"}, {"frequency_cm-1": 79, "symmetry": "Eu (⊥ c)", "relative_intensity": 19, "raman_active": false, "kinetic_energy": "Sr 49%, Se 42%"}, {"frequency_cm-1": 92, "symmetry": "A2u (∥ c)", "relative_intensity": 7, "raman_active": false, "kinetic_energy": "Se 58%, Sr 17%"}, {"frequency_cm-1": 100, "symmetry": "A1g", "relative_intensity": null, "raman_active": true, "kinetic_energy": "Ba 96%"}, {"frequency_cm-1": 119, "symmetry": "A2u (∥ c)", "relative_intensity": 28, "raman_active": false, "kinetic_energy": "Ba 51%, Se 33%, Sr 16%"}, {"frequency_cm-1": 261, "symmetry": "Eu (⊥ c)", "relative_intensity": 86, "raman_active": false, "kinetic_energy": "Sr 53%, Se 47%", "motion": "stretches Sr–Se"}]}, "structure": {"cell": {"a": 5.645, "c": 18.354}, "sites": [["Ba", "4e", 0, 0, 0.178], ["Sr", "4c", 0, 0.5, 0], ["Bi", "4e", 0, 0, 0.3706], ["Se", "2a", 0, 0, 0]], "relaxed_in": "r²SCAN+rVV10", "starting_structure": "a calculated one from the Alexandria database"}, "ground_state": {"method": "r²SCAN+rVV10", "program": "dft", "energy_above_hull_meV_per_atom": 89, "magnetic_order": "none"}, "notes_on_the_results": {"notes": ["The second strongest line, at 10 cm⁻¹, is 91% as strong as the strongest, so a small error could make them change places.", "The Born charges, as means over directions and each element's atoms, are 2.59 for Ba, 2.38 for Sr, −3.42 for Bi and −3.12 for Se. A line's dipole needn't follow from the mean Born charges, since their principal values run from 2.03 to 3.04 for Sr.", "The polar mode at 10 cm⁻¹ is so soft that a small error in the forces would move it far.", "The lowest vibration at Γ, at 10 cm⁻¹, is too near zero to tell whether the crystal would distort.", "Spin–orbit coupling more than halves the gap in r²SCAN+rVV10, so these values, which leave it out, may be far off."]}, "run_times": {"this_property": ["r²SCAN+rVV10 finite-difference Γ-point phonons with their ground state, 2 runs (7 atoms): 51 s (72 k-points) and 3.7 min (392 k-points) on 16 vCPUs (Intel Xeon).", "r²SCAN DFPT permittivity and Born charges with their ground state (7 atoms, 72 k-points, further k-points of its own for the field's response): 41 s on 16 vCPUs (Intel Xeon).", "Together these used 83 vCPU-minutes."]}}